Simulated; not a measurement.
{"formula": "ZrVCl6", "space_group": "P-31c", "property": "relaxed structure and formation energy", "method": {"name": "r²SCAN+U+rVV10 (U = 1 eV on V)", "program": "dft", "known_error": "On oxides and halides with a U in our tests, it missed measured formation enthalpies by 0.03 eV per atom and volumes by 2% on average. Its competing phases and elements may have used any of our builds. Put on one zero, their energies agreed within 0.13 meV per atom in nine of ten, but about one magnetic run in fifty ended in another state."}, "notes": ["A learned potential took the relaxation's first steps, and DFT finished it. No distortion of lower symmetry was looked for, except any that an order of spins or orbitals brings, so the crystal may be unstable against one.", "The hull is built from a list of measured and predicted phases of these elements, in the same method. Most of those were relaxed by a learned potential and then loosely by DFT, which in a few left the potential's cell as it was.", "The energies of the metals with a U, and of O₂, F₂ and Cl₂, each have a shift that is fitted to measured formation enthalpies.", "Through its 6 Cl, Zr shares edges with 3 V. Through its 6 Cl, V shares edges with 3 Zr.", "The formation energy is relative to ω-Zr (not its usual form), V's fitted energy and Cl₂'s fitted energy.", "Our list of phases has no other structure of this formula, so none was compared.", "In our tests on five chlorides and bromides, the gap in r²SCAN with a U was up to 1.5 eV too narrow.", "r²SCAN+U+rVV10 can choose the wrong magnetic order, or give one to a crystal that really has none."], "caution": "Some of these results are doubtful; see the notes after them.", "structure": {"cell": {"a": 6.227, "c": 11.737}, "sites": [["Zr", "2c", "1/3", "2/3", 0.25], ["V", "2a", 0, 0, 0.25], ["Cl", "12i", 0.0141, 0.3343, 0.1289]], "relaxed_in": "r²SCAN+U+rVV10 (U = 1 eV on V)", "before_relaxation": {"source": "a calculated one, made by putting other elements into a structure from the Materials Project or the Crystallography Open Database and relaxing it with the learned potential PET-OMat", "space_group": "P-31c", "cell": {"a": 6.267, "c": 13.347}, "sites": [["Zr", "2c", "1/3", "2/3", 0.25], ["V", "2a", 0, 0, 0.25], ["Cl", "12i", 0.019, 0.3305, 0.1426]]}}, "values": {"formation_energy_eV_per_atom": -1.916, "energy_above_hull_meV_per_atom": 0, "band_gap_eV": 1.88, "gap_is_direct": true, "least_direct_gap_eV": 1.88, "density_g_per_cm3": 2.99, "volume_Å3_per_atom": 24.63, "magnetic_order": "antiferromagnetic", "kind_of_order_is_decided_in_this_method": false, "net_moment_μB_per_formula_unit": 0.0, "dimensions_of_bonding": 2, "is_polar": false, "nearest_neighbours_Å": {"Zr–Cl": 2.48, "V–Cl": 2.49}, "neighbours": {"Zr": "6 Cl at 2.48 Å [ZrCl₆ octahedron]", "V": "6 Cl at 2.49 Å [VCl₆ octahedron]", "Cl": "1 Zr at 2.48 Å and 1 V at 2.49 Å (Zr–Cl–V 93°)"}, "shortest_distances_of_other_pairs_Å": {"Zr–V": 3.6}, "lowest_mixture_of_other_formulas": [{"formula": "ZrCl4", "space_group": "P2/c", "share_of_atoms": 0.625, "formation_energy_eV_per_atom": -2.071, "structure_is_from": "the Materials Project"}, {"formula": "VCl2", "space_group": "P-3m1", "share_of_atoms": 0.375, "formation_energy_eV_per_atom": -1.623, "structure_is_from": "the Materials Project"}], "energy_above_that_mixture_meV_per_atom": -12}, "notes_on_the_results": {"notes": ["The lowest orders that were compared lie within 1 meV per magnetic atom of each other, so in this method the crystal would order only below about 10 K, if at all, unless other pairs of spins couple more strongly.", "The strongest bonds, judged by their lengths, form layers, and the shortest contact between those is Cl–Cl at 3.65 Å.", "The magnetic order is undecided, since the lowest states are too close to rank with confidence.", "The gap depends on the order: in r²SCAN+U+rVV10 and on the same k-points, another state, with a net moment of 3.0 μB per formula unit, has a gap that is 0.07 eV narrower.", "Occupations of the d shells' natural orbitals, out of 1 for each spin, with U = 1 eV on V: V, majority 0.98 × 2, 0.97, 0.17 × 2 and minority 0.13 × 2, 0.04 × 2, 0.03.", "The band gap is direct, at M."]}, "run_times": {"relaxation_and_ground_state": ["r²SCAN+U+rVV10 single point, 2 runs (spin-polarised): 3 s (16 atoms, 32 k-points) and 3 s (32 atoms, 24 k-points, light settings) on one H100 GPU.", "r²SCAN+U+rVV10 single point, 7 runs (spin-polarised, light settings): from 11 s (16 atoms, 32 k-points) to 52 s (32 atoms, 16 k-points) on 4 vCPUs (Intel Xeon), summing to 2.9 min.", "r²SCAN+U+rVV10 single point, 4 runs (32 atoms, spin-polarised, light settings): from 8 s (16 k-points) to 18 s (50 k-points) on 16 vCPUs, summing to 52 s.", "r²SCAN+U+rVV10 relaxation (16 atoms, 32 k-points, spin-polarised, 7 steps): 43 s on 4 vCPUs (Intel Xeon 6975P-C).", "r²SCAN+U+rVV10 relaxation, 2 runs (16 atoms, spin-polarised, 2 steps): 3 s (32 k-points) and 3 s (144 k-points) on one H100 GPU.", "r²SCAN+U+rVV10 relaxation (16 atoms, 144 k-points, spin-polarised, 2 steps): 21 s on 16 vCPUs (Intel Xeon).", "r²SCAN+U+rVV10 single point (16 atoms, 32 k-points, light settings): 33 s on 4 vCPUs (Intel Xeon Platinum 8175M).", "r²SCAN+U+rVV10 single point with band energies, 3 runs (16 atoms, 144 k-points, spin-polarised): from 15 s (bands at 12 k-points) to 30 s (bands at 43 k-points) on 16 vCPUs, summing to 74 s.", "Together these used 56 vCPU-minutes and 13 s of an H100."]}}